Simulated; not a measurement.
{"formula": "LiB6O9F", "space_group": "Pna2_1", "property": "orbital make-up of the electronic states", "method": {"name": "r²SCAN, with Löwdin's projections of the states", "program": "our DFT code", "known_error": "In our tests on 61 crystals, our DFT code and VASP agreed within 0.05 eV on a centre and 1 point on a share nine times in ten, but another choice of orbitals often changes a share by 10 to 60% of itself, and typically moves a centre by 0.1 eV, or by 0.3 for an early metal's d and 0.7 for a metal's p."}, "notes": ["Our DFT code projects the states on free atoms' orbitals, made orthogonal by Löwdin's method, and our own script averages over energy, so counts and shares are approximate.", "A shell's centre is the mean energy of the middle 80% of its filled states, over all its element's atoms, and its marks are the means around their 10% and 90% points. Its count includes its share of the bonds, so a formally empty shell has one too.", "What a shell has below the lowest energy that is counted, as in the 2s bands of N, O and F, is left out, so its count can be short.", "Energies are from the valence-band top, and states are counted down to −12 eV. A shell may have gaps between its marks, so its centre is a mean and needn't be a level. Weight in a distant band can pull a mark far out, and the centre too.", "The shares of the highest filled and the lowest empty state are means over any states that are degenerate with them. Those within 0.3 eV can differ, since a flatter band nearby can outweigh that state.", "The rest of the states lies in shells that aren't named, such as most elements' outer s, or in no orbital, as between the atoms. At the lowest empty state it is so large that the named shells are a poor description. Most metals' empty p shells aren't projected on, so their neighbours' counts and shares take in part of that weight.", "The remaining notes are on the crystal's structure and ground state.", "The gap in r²SCAN is typically 20 to 30% too narrow, by our tests."], "structure": {"cell": {"a": 7.62, "b": 8.536, "c": 10.854}, "sites": [["Li", "4a", 0.2364, 0.1978, 0.0005], ["B", "4a", 0.043, 0.4028, 0.167], ["B", "4a", 0.051, 0.6562, 0.2597], ["B", "4a", 0.0627, 0.1497, 0.2586], ["B", "4a", 0.0992, 0.9123, 0.3783], ["B", "4a", 0.1283, 0.8951, 0.9271], ["B", "4a", 0.1354, 0.3914, 0.5876], ["O", "4a", 0.0625, 0.7954, 0.8393], ["O", "4a", 0.0677, 0.0442, 0.9374], ["O", "4a", 0.0647, 0.2906, 0.672], ["O", "4a", 0.0836, 0.5479, 0.5847], ["O", "4a", 0.101, 0.2495, 0.1613], ["O", "4a", 0.1066, 0.745, 0.3535], ["O", "4a", 0.1105, 0.5027, 0.2524], ["O", "4a", 0.1383, 0.0083, 0.2713], ["O", "4a", 0.2486, 0.3328, 0.5042], ["F", "4a", 0.2359, 0.9302, 0.4694]], "relaxed_in": "r²SCAN", "starting_structure": "a calculated one from the Materials Project"}, "values": {"filled_shells": {"B 2p": {"electrons_per_atom": 1.1, "centre_eV": -4.74, "lower_mark_eV": -7.3, "upper_mark_eV": -2.0}, "O 2p": {"electrons_per_atom": 4.9, "centre_eV": -2.93, "lower_mark_eV": -7.3, "upper_mark_eV": -0.5}, "F 2p": {"electrons_per_atom": 5.6, "centre_eV": -2.79, "lower_mark_eV": -5.5, "upper_mark_eV": -1.1}}, "shares_within_0.3_eV_of_the_valence_band_top_percent": {"O 2p": 92, "F 2p": 5, "B 2p": 2, "the rest": 1}, "shares_within_0.3_eV_of_the_conduction_band_bottom_percent": {"B 2p": 72, "O 2p": 13, "the rest": 15}, "shares_of_the_highest_filled_state_percent": {"O 2p": 93, "F 2p": 5, "B 2p": 1, "the rest": 1}, "shares_of_the_lowest_empty_state_percent": {"B 2p": 47, "O 2p": 8, "the rest": 44}}, "ground_state": {"method": "r²SCAN", "program": "our DFT code", "energy_above_hull_meV_per_atom": 0, "magnetic_order": "none"}, "run_times": {"this_property": ["Our DFT code, r²SCAN single point with density of states (68 atoms, 36 k-points, 280-point k-mesh for the density of states): 3.9 min on 16 vCPUs (AMD EPYC)."]}}